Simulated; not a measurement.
{"formula": "YZr2Fe", "space_group": "Immm", "property": "Bader charges", "method": {"name": "r²SCAN, with Bader's analysis of the density", "program": "our DFT code", "known_error": "In our tests on over 100 crystals, our DFT code's and VASP's mean charges of an element differed by 0.01 e in the median, and by about 0.3 e at most, in perchlorates, where our DFT code's match a calculation with all the electrons."}, "notes": ["A Bader charge is not an oxidation state: in a salt it's usually smaller, and in an alloy it also counts how the atoms share the space.", "Our own script averages the atoms' charges, and gives any maximum of the density on a bond between two like atoms of a non-metal or metalloid to those atoms.", "Electrons between the atoms, as in an electride, count as an atom's unless the density has a maximum there.", "The remaining notes are on the crystal's structure and ground state.", "r²SCAN puts the magnetic metals Cr, Fe and Co too low in energy beside many of their compounds, so one that has been made can seem unstable, most of all where that element is among its competing phases.", "r²SCAN can give a metal moments that are too large, or that the real one lacks, and can choose the wrong order."], "values": {"mean_charges_e": {"Y": 1.32, "Zr": 0.26, "Fe": -1.84}, "mean_basin_volumes_Å3": {"Y": 17.3, "Zr": 22.6, "Fe": 24.7}}, "structure": {"cell": {"a": 3.348, "b": 5.099, "c": 10.22}, "sites": [["Y", "2a", 0, 0, 0], ["Zr", "4j", 0.5, 0, 0.2973], ["Fe", "2c", 0.5, 0.5, 0]], "relaxed_in": "r²SCAN", "starting_structure": "a calculated one from the Alexandria database"}, "ground_state": {"method": "r²SCAN", "program": "our DFT code", "energy_above_hull_meV_per_atom": 165, "magnetic_order": "antiferromagnetic"}, "run_times": {"this_property": ["Our DFT code, r²SCAN single point with Bader charges (8 atoms, 512 k-points, spin-polarised): 47 s on 16 vCPUs (Intel Xeon)."]}}